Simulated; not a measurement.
{"formula": "Cr2(SO4)3", "space_group": "R-3", "property": "relaxed structure and ground state", "method": {"name": "vdW-DF2", "program": "VASP 6.6.1", "in_general": "The crystal is relaxed with density functional theory in VASP, a plane-wave PAW code, using vdW-DF2, a nonlocal van der Waals functional, with spin. DFT starts from a learned potential's guess (PET-MAD or PET-OMat) where that lies near the starting structure, and from the starting structure too where the guess goes far. A few collinear magnetic orders are tried wherever a moment survives, and the relaxation keeps the starting symmetry unless such an order lowers it. All this is at 0 K, for perfectly ordered crystals, without zero-point energy, spin–orbit coupling or a Hubbard U. VASP gives the energies, forces and stresses, and our own optimiser moves the atoms and the cell, with the stress corrected for the finite cutoff.", "caveats": ["This functional's exchange is a GGA's, which makes a magnetic insulator's gap far too narrow, or closes it. In our test rev-vdW-DF2 gave NiCl₂ 1.0 eV, where HSE06 gave 4.2."]}, "notes": ["This functional's exchange is a GGA's, which makes a magnetic insulator's gap far too narrow, or closes it. In our test rev-vdW-DF2 gave NiCl₂ 1.0 eV, where HSE06 gave 4.2."], "structure": {"cell": {"a": 8.279, "c": 22.458}, "sites": [["Cr", "6c", 0, 0, 0.144], ["Cr", "6c", 0, 0, 0.3482], ["S", "18f", 0.002, 0.2916, 0.7495], ["O", "18f", 0.0075, 0.7996, 0.1921], ["O", "18f", 0.0404, 0.2085, 0.0885], ["O", "18f", 0.0873, 0.2282, 0.7019], ["O", "18f", 0.0885, 0.2293, 0.4006]], "relaxed_in": "vdW-DF2", "starting_structure": "a measured one from the Crystallography Open Database", "before_relaxation": {"space_group": "R-3", "cell": {"a": 8.124, "c": 21.944}, "sites": [["Cr", "6c", 0, 0, 0.1439], ["Cr", "6c", 0, 0, 0.3492], ["S", "18f", 0.0023, 0.2908, 0.7493], ["O", "18f", 0.0073, 0.8036, 0.1927], ["O", "18f", 0.0349, 0.2049, 0.0891], ["O", "18f", 0.0824, 0.2252, 0.7009], ["O", "18f", 0.0849, 0.2271, 0.4008]]}}, "values": {"volume_Å3_per_atom": 13.07, "density_g_per_cm3": 2.93, "formation_energy_eV_per_atom": -1.519, "band_gap_eV": 1.97, "least_direct_gap_eV": 2.0, "magnetic_order": "antiferromagnetic", "net_spin_moment_μB_per_formula_unit": 0.0, "largest_atomic_spin_moment_μB": 2.4}, "measured": ["Measured at an unlisted temperature: a = 8.124 Å and c = 21.944 Å (Zeitschrift für Kristallographie 204, 57, 1993; COD 9011500). The relaxed volume is 6.3% larger. In the measured cell, the relaxed fractional coordinates put every atom within 0.05 Å of its measured place."], "notes_on_the_results": {"notes": ["Relaxed Cr₂(SO₄)₃: space group R-3, 34 atoms in the primitive cell, 13.07 Å³ per atom, 2.93 g/cm³", "Neighbours: Cr1 and Cr2 have 6 O at 2.00 to 2.03 Å [CrO₆ octahedron, angles 83 to 98°]. S has 4 O (3 at 1.50 and 1 at 1.51 Å). O1, O2, O3 and O4 have 1 S at 1.50 to 1.51 Å and 1 Cr at 2.00 to 2.03 Å (S–O–Cr 134 to 151°).", "Formation energy: −1.519 eV per atom, from antiferromagnetic bcc Cr (space group Im-3m), orthorhombic S₈ (space group Fddd) and O₂ molecules.", "Magnetism: antiferromagnetic, with no net moment. Spins are opposed in all of the Cr1–Cr2 pairs at 4.59 Å and in all of the Cr2–Cr2 pairs at 4.83 Å. The spins form alternating (012) layers, 2.5 to 3.6 Å apart. The moments within atomic spheres, whose radii are about 0.4 of each atom's shortest bond and so grow with it, are Cr1 ±2.39, Cr2 ±2.40 μB.", "This is the lowest state found from 14 collinear starts. On the structure relaxed from parallel spins, rougher runs with fewer k-points give the states these energies in meV per Cr, by the share of pairs that are opposed: this order (all of Cr1–Cr2 at 4.59 Å, all of Cr2–Cr2 at 4.83 Å and all of Cr1–Cr1 at 4.89 Å), −5.2; all of Cr1–Cr2 at 4.59 Å, 2/3 of Cr2–Cr2 at 4.83 Å and 1/3 of Cr1–Cr1 at 4.89 Å, −3.8; all of Cr1–Cr2 at 4.59 Å, 2/3 of Cr2–Cr2 at 4.83 Å and 2/3 of Cr1–Cr1 at 4.89 Å, −3.6; parallel, 0. With the full k-points, and relaxed only where that promised a gain, this state lies 5.1 meV per Cr below parallel spins. Relaxing this order promised next to no gain, so its structure is the one to which the parallel start relaxed. The list leaves out further states, from −3.3 up.", "Band gap (vdW-DF2): 1.97 eV, indirect, from the zone-boundary point k = (0.5, 0, 0.5) to the zone-boundary point k = (0, 0.5, 1). The least direct gap is 2.00 eV, at the zone-boundary point k = (0, 0.5, 1). Here k is in the reciprocal axes of the conventional cell."]}, "run_times": {"this_calculation": ["The learned potential PET-OMat, first guess at the structure, which DFT may not use (34 atoms): 10 s on 4 vCPUs (AMD EPYC).", "VASP, vdW-DF2 single point, 18 runs: from 61 s (34 atoms, 16 k-points, spin-polarised, light settings) to 20 min (68 atoms, 16 k-points, spin-polarised, light settings) on 32 vCPUs, summing to 1.7 h.", "The learned potential PET-OMat, finite-difference Hessian to precondition DFT's relaxation (34 atoms): 11 s on 4 vCPUs (AMD EPYC).", "VASP, vdW-DF2 relaxation (34 atoms, 16 k-points, spin-polarised, 4 steps): 7.2 min on 32 vCPUs (Intel Xeon).", "VASP, vdW-DF2 single point with band energies (34 atoms, 4×4×4 k-mesh, bands at 88 k-points, spin-polarised): 22 min on 32 vCPUs (AMD EPYC).", "Together these used 71 vCPU-hours."]}}